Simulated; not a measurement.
{"formula": "Mg3Sb2", "space_group": "P-3m1", "property": "quasiparticle band gap", "method": {"name": "G₀W₀ from r²SCAN, without phonons or spin–orbit coupling, but for the values that name the coupling", "program": "dft", "known_error": "In our tests on 16 semiconductors with heavy atoms, none an oxide, G₀W₀ from r²SCAN missed the measured band gap by 0.2 eV on average without spin–orbit coupling, and by 0.13 with it."}, "notes": ["For the gap with spin–orbit coupling, each band edge is moved as the coupling moves it in r²SCAN.", "The DFT code gives the quasiparticle levels, and our own scripts extrapolate them in plane waves and k-points and interpolate them onto a denser mesh of k-points.", "Coordinates of k are in the reciprocal axes of the conventional cell.", "The remaining notes are on the crystal's structure and ground state.", "A real form can lie above another if it is made at high pressure or temperature. DFT can also misrank two forms, as r²SCAN puts rutile above anatase, and hcp Co above bcc."], "caution": "The crystal's structure or ground state is in some doubt; see the notes after the results.", "structure": {"cell": {"a": 4.554, "c": 7.216}, "sites": [["Mg", "1a", 0, 0, 0], ["Mg", "2d", "1/3", "2/3", 0.3666], ["Sb", "2d", "1/3", "2/3", 0.7721]], "relaxed_in": "r²SCAN+rVV10", "starting_structure": "a measured one from the Crystallography Open Database"}, "values": {"band_gap_eV": 0.96, "gap_type": "indirect", "valence_top_at": "Γ", "conduction_bottom_at": "near k = (0.44, 0, 0.33)", "least_direct_gap_eV": 2.1, "least_direct_gap_at": "Γ", "numerical_error_eV": 0.1, "quasiparticle_weight_at_valence_top": 0.77, "quasiparticle_weight_at_conduction_bottom": 0.78, "gap_between_the_same_states_in_r²SCAN_eV": 0.61, "gap_between_the_same_states_with_bare_exchange_eV": 4.6, "band_gap_with_spin_orbit_eV": 0.84, "least_direct_gap_with_spin_orbit_eV": 1.99}, "measured": ["Measured: band gap 0.82 eV (α, 298 K).", "Measured: band gap 0.82 eV (hexagonal).", "Measured: band gap 0.82 eV (0 K)."], "ground_state": {"method": "r²SCAN+rVV10", "program": "dft", "energy_above_hull_meV_per_atom": 7, "band_gap_eV": 0.56, "band_gap_with_spin_orbit_eV": 0.44, "magnetic_order": "none"}, "notes_on_the_results": {"notes": ["G₀W₀ starts from r²SCAN without rVV10, whose gap on this structure is 0.59 eV.", "In r²SCAN+rVV10 the conduction-band bottom lies elsewhere, at K. G₀W₀ puts the band there 0.06 eV above its own bottom.", "On 108 k-points, with the screening and the empty bands cut off at 100 eV, G₀W₀'s gap is an unconverged 0.83 eV. Extrapolating the mesh, from 72 and 108 points, changes that by +0.04 eV. Extrapolating the basis, by runs with harder PAW files and cutoffs of up to 260 eV on a coarser mesh, and by a remainder that is fitted to higher cutoffs in small cells, changes it by +0.08 eV. An edge lies between the mesh's points, where the correction is interpolated. The numerical error is about ±0.10 eV, mostly from interpolating between the mesh's k-points.", "The remaining notes are on the crystal's structure and ground state.", "The crystal lies 7 meV per atom above another structure of this formula, one from the Materials Project in space group Ia-3."]}, "run_times": {"this_property": ["G₀W₀@r²SCAN quasiparticle energies with their ground state, 5 runs (5 atoms): from 7 s (9 k-points, 324 bands, 100 eV screening cutoff) to 31 s (9 k-points, 1,270 bands, 260 eV screening cutoff) on 4 vCPUs (Intel Xeon), summing to 85 s.", "G₀W₀@r²SCAN quasiparticle energies with their ground state (5 atoms, 108 k-points, 324 bands, 100 eV screening cutoff): 23 s on 16 vCPUs (Intel Xeon).", "r²SCAN+rVV10 single point with band energies (5 atoms, 240 k-points, bands at 25 k-points): 4 s on 4 vCPUs (AMD EPYC).", "r²SCAN single point, 2 runs (5 atoms): 3 s (100 k-points) and 4 s (320 k-points) on 4 vCPUs (AMD EPYC).", "r²SCAN single point with band energies, 4 runs (5 atoms, 240 k-points): from 4 s (bands at 12 k-points) to 7 s (bands at 118 k-points) on 4 vCPUs (AMD EPYC), summing to 21 s.", "r²SCAN+SOC single point with band energies (5 atoms, 144 k-points, with a search for the band edges over many further k-points): 5 s on 16 vCPUs (AMD EPYC).", "Together these used 15 vCPU-minutes."]}}